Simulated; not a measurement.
{"reaction": "AgMe → Ag + Me", "what": "Loss of Me from methylsilver as a radical, in the gas", "ligands": {"Me": "methyl"}, "about": "Each species is calculated as one uncharged molecule in vacuum, in its lowest form found, whatever its form in a real solid, liquid or vapour. Molecules are chosen to fill series, and some have never been made.", "series": ["Loss of Me from MMe as a radical, in the gas", "Loss of X from AgX as a radical, in the gas"], "method": {"program": "The DFT code, in Gaussian basis sets, with all electrons and scalar relativity (X2C).", "structures": "Shapes, conformers and spins were searched with the learned potential OrbMol-v2. The lowest few of each spin were then relaxed in PBE0-D3(BJ), which also gave the harmonic vibrations. That used x2c-TZVPPall on C and H, and the energies' basis on other atoms.", "energies": "Single points on those structures, each with a search for lower electronic states, in x2c-TZVPPall (quadruple zeta from K on) with added diffuse functions, and with no counterpoise correction. Open shells are unrestricted, and so is a singlet where that lowers it. Each species has the spin that is lowest in ωB97M-V, which is the main method. ωB97M(2) is a double hybrid. Its second-order term can fail badly for a partly filled d shell, above all in the first row.", "CCSD(T)": "On restricted Hartree–Fock orbitals, in x2c-TZVPPall, plus MP2's change on going to x2c-QZVPPall with added diffuse functions. Hf to Hg instead have cc-pwCVTZ-PP and cc-pwCVQZ-PP, with core potentials. The valence is correlated, with any shells just under it, and the rest is frozen. It isn't extrapolated to a complete basis.", "thermal_terms": "An ideal gas at 1 bar, of rigid rotors with PBE0-D3(BJ)'s unscaled harmonic vibrations. The entropy of modes under about 100 cm⁻¹ is damped by Grimme's formula. Only one conformer counts, so entropies and free energies of floppy molecules are rough. All the methods share these terms, and the spin–orbit shift.", "charges_and_bond_orders": "Intrinsic charges and spin populations come from the DFT code's own form of intrinsic atomic orbitals, and bond orders are Wiberg–Mayer indices in similar orbitals.", "spin_orbit_coupling": "Its shift is that of self-consistent two-component PBE0, in a triple-zeta basis with spin–orbit core potentials on heavy atoms. A light degenerate radical has its first-order lowering instead, and a free F, Cl or Br atom has its hydride's shift plus that lowering (an atom's from the DFT code's built-in PBE atom)."}, "check_against_measurements": "On 30 measured transition metals' bond enthalpies (nearly all to F, Cl or methyl, and none of them to Zr or Hf), ωB97M-V is off by a mean of 18 kJ/mol (4.8%), and passes the marks that were set beforehand. Its changes between like molecules are 23% off, and 47 of the 49 clear ones have the right sign. The other methods' mean errors are PBE0-D3(BJ) 3.7%, r²SCAN-D4 6.2%, ωB97M(2) 5.3%, CCSD(T) 3.8% on 25. CCSD(T)'s leaves out 1 case with a free Cu atom or opposed spins, withheld by a rule made after this check showed that such values can be far off.", "check_of_the_search": "Of 139 random reactions that were searched again, with 2.5 times the effort and other random starts, 0 of 263 species and 2 of 32 saddles came out over 4 kJ/mol lower. The largest fall in a barrier was 41 kJ/mol (13%). The reaction enthalpies moved by a mean of 0.1 kJ/mol (0.04%). That leaves out 1 whose repeat hadn't ended.", "doubts": ["Some of these results are doubtful; see the notes after them."], "products_less_reactants": {"enthalpy_at_298_K_kJ_per_mol": {"ωB97M-V": 186.8, "PBE0-D3(BJ)": 173.8, "r²SCAN-D4": 174.5, "ωB97M(2)": 184.0, "CCSD(T)": 185.7}, "agreement": "The 5 values agree on its sign. They span 13 kJ/mol, or 7% of ωB97M-V's.", "its_parts_kJ_per_mol": {"ωB97M-V electronic energy": 193.9, "spin–orbit shift": 0.5, "PBE0-D3(BJ) zero-point energy": -12.9, "heating to 298 K": 5.4}, "PBE0-D3(BJ)_entropy_at_298_K_J_per_mol_K": 114, "ωB97M-V_Gibbs_energy_at_1_bar_kJ_per_mol": {"298 K": 153, "500 K": 129, "700 K": 106}, "D3(BJ)_dispersion's_part_of_PBE0's_value_kJ_per_mol": 3.9}, "the_broken_bond_in_PBE0-D3(BJ)": {"ligand": "Me", "distances_Å": {"Ag–C": 2.091}, "bond_order": 0.95, "relaxed_force_constant_N_per_m": 164, "ligand's_intrinsic_charge_e": -0.31, "ligand's_Bader_charge_e": -0.2, "electronic_energy_to_part_the_unrelaxed_fragments_kJ_per_mol": 205, "their_relaxation_afterwards_kJ_per_mol": {"the rest": 0, "the ligand": -24}}, "ceilings_on_the_rate": {"method": "A rough ceiling, as no path was searched: the equilibrium constant, times the rate at which the two products would rejoin if every collision of hard spheres 5 Å across did so, and at most kT/h. A barrier to rejoining, a change of spin or the need to line up makes the real rate lower, perhaps by powers of ten. It's the forward rate alone, in the high-pressure limit, so a small molecule at a reactor's pressure can be far slower, and a surface far faster. The rates aren't checked against measurements, and an error of 10 kJ/mol changes one 8-fold at 300 °C. The methods share their entropies, whose error can be tenfold too, and isn't in the spread.", "200 °C": {"log10_of_the_rate_per_s": {"ωB97M-V": -4.6, "PBE0-D3(BJ)": -3.2, "r²SCAN-D4": -3.3, "ωB97M(2)": -4.3, "CCSD(T)": -4.5}, "spread_across_methods_in_powers_of_ten": 1.4, "in_ωB97M-V": {"set_by": "the products' parting", "ΔH_kJ_per_mol": 188, "log10_of_the_prefactor_of_exp(−ΔH/RT)_per_s": 16.2}}, "300 °C": {"log10_of_the_rate_per_s": {"ωB97M-V": -1.0, "PBE0-D3(BJ)": 0.2, "r²SCAN-D4": 0.1, "ωB97M(2)": -0.8, "CCSD(T)": -0.9}, "spread_across_methods_in_powers_of_ten": 1.2, "in_ωB97M-V": {"set_by": "the products' parting", "ΔH_kJ_per_mol": 189, "log10_of_the_prefactor_of_exp(−ΔH/RT)_per_s": 16.2}}, "400 °C": {"log10_of_the_rate_per_s": {"ωB97M-V": 1.5, "PBE0-D3(BJ)": 2.5, "r²SCAN-D4": 2.5, "ωB97M(2)": 1.7, "CCSD(T)": 1.6}, "spread_across_methods_in_powers_of_ten": 1.0, "in_ωB97M-V": {"set_by": "the products' parting", "ΔH_kJ_per_mol": 189, "log10_of_the_prefactor_of_exp(−ΔH/RT)_per_s": 16.2}}}, "species": [{"species": "AgMe", "name": "methylsilver", "formula": "CH3Ag", "spin": "singlet", "spins_tried": ["singlet", "triplet"], "starts_relaxed": {"by the learned potential": 21, "by DFT, until clearly higher": 9}, "in_PBE0-D3(BJ)": {"bonds_to_the_centre": [{"ligand": "Me", "count": 1, "distances_Å": {"Ag–C": 2.091}, "bond_order": 0.95, "relaxed_force_constant_N_per_m": 164, "ligand's_intrinsic_charge_e": -0.31}], "centre's_charge_e": {"intrinsic": 0.3, "Bader": 0.2}, "dipole_moment_D": 2.05, "highest_filled_level_eV": -6.26, "orbital_gap_eV": 4.38, "zero_point_energy_kJ_per_mol": 91.1, "entropy_at_298_K_J_per_mol_K": 254, "strongest_harmonic_infrared_bands_[cm⁻¹,km/mol]": [[469, 4], [682, 112], [1100, 48], [3068, 22], [3176, 7]], "atoms_Å": "Ag 0.000 0.000 0.000; C -0.598 1.220 -1.589; H -1.573 1.640 -1.346; H -0.655 0.606 -2.485; H 0.142 2.009 -1.708"}}, {"species": "Ag", "name": "silver atom", "formula": "Ag", "spin": "doublet", "⟨S²⟩_in_ωB97M-V": 0.75, "in_PBE0-D3(BJ)": {"centre's_intrinsic_spin_population": 1.0, "dipole_moment_D": 0.0, "highest_filled_level_eV": -5.29, "orbital_gap_eV": 2.48, "zero_point_energy_kJ_per_mol": 0.0, "entropy_at_298_K_J_per_mol_K": 173, "atoms_Å": "Ag 0.000 0.000 0.000"}}, {"species": "Me", "name": "methyl radical", "formula": "CH3", "smiles": "[CH3]", "spin": "doublet", "⟨S²⟩_in_ωB97M-V": 0.753}], "notes_on_the_results": {"doubts": ["ωB97M-V is 39% from this reaction's measured enthalpy, which is 134 kJ/mol by the data of Luo, Bond Dissociation Energies, CRC Handbook of Chemistry and Physics (2010), Tables 2 to 4. Either may be at fault."]}, "run_times": ["search over shapes, conformers and spins, with the learned potential OrbMol-v2, 2 runs (4 to 5 atoms): 14 to 20 s each on 4 vCPUs (AMD EPYC).", "PBE0-D3(BJ) relaxations and vibrations, in the DFT code, 3 runs (1 to 5 atoms): 11 to 106 s each on 4 vCPUs (AMD EPYC, Intel Xeon).", "single points in four functionals, with PBE0's charges and bond orders, in the DFT code, 3 runs (1 to 5 atoms): 15 to 44 s each on 4 vCPUs (AMD EPYC).", "PBE0 single points without and with spin–orbit coupling, in the DFT code, 3 runs (1 to 5 atoms): 3 to 4 s each on 4 vCPUs (AMD EPYC).", "CCSD(T) in a triple-zeta basis, and MP2 in a quadruple-zeta one, in the DFT code (5 atoms): 8 s on 8 vCPUs (AMD EPYC).", "CCSD(T) in a triple-zeta basis, and MP2 in a quadruple-zeta one, in the DFT code, 2 runs (1 to 4 atoms): 4 to 6 s each on 4 vCPUs (AMD EPYC).", "PBE0-D3(BJ) single points of the two unrelaxed fragments, in the DFT code (1 atoms): 3 s on 4 vCPUs (AMD EPYC)."]}